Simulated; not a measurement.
{"material": "amorphous SiO₂/largely crystalline HfO₂ with an oxide layer of 50% Lu and 50% V", "family": "dipole layers between amorphous silica and largely crystalline hafnia", "design": {"dopant": "V", "codopant": "Lu", "share": 50}, "added_cations_1e14_per_cm2": {"Lu": 3.63, "V": 3.63}, "method": "Learned potentials made this structure. NEP89 quenched the two films, and PET-MAD relaxed them, and then, with every mass set to 25 u, melted the middle of the stack at 5000 K, held it at 3200 K for 4.5 ps, cooled it to 1400 K in 9 ps and then to 100 K, and relaxed it. r²SCAN at 500 eV (PAW, Γ point, dipole correction) then relaxed it for up to 12 steps, towards 0.12 eV/Å. Atoms tagged 0 stayed where the potentials put them, and those tagged 2 moved as one body. The undoped stacks' and crystalline oxides' values were calculated beforehand in the DFT code, with the same PAW files. A threshold shift is the vacuum step of a blank, which is the same stack with a layer of HfO₂, less this stack's.", "check_against_measurements": "This method missed its check: for six elements, differences between mean shifts were 0.32 V off, where 0.25 was allowed and predicting no change gives 0.44. That supports a large change's direction, and not its size. The other quantities are unchecked. No measured shift was compared for Lu. No measured shift was compared for V.", "limits": "There is no silicon channel, gate metal or fixed charge, and the layer was put at the interface by hand. The potentials have no explicit long-range electrostatics. PET-MAD's energies favour large dipoles more than r²SCAN's do, so it probably exaggerates differences between layers. The slab's free faces can set its gap. The melt's height is fixed by an assumed volume for each oxide, which the added thickness mostly repeats.", "note": "This is one small glass. Its step scatters from glass to glass by 0.6 to 1.2 V, depending on the layer, so only the mean of many is a prediction. A state's shares are as the DFT code divides it among the atoms, and another division would give other shares.", "zero_of_the_shifts": "The blank only adds HfO₂ to HfO₂, which should shift nothing, yet its vacuum step lies 0.26 ± 0.05 V from that of the stack with no layer, for an unknown cause. So the zero of these shifts is unsure by about that much, and those from the blank were mostly more negative than the measured ones. This layer's mean shift is negative from the blank and positive from the stack with no layer, so the calculation doesn't show which way it moves a threshold.", "threshold_shift_of_all_cells_V": {"mean": -0.132, "standard_error": 0.076, "cells": 128, "mean_from_the_stack_with_no_layer": 0.132}, "r2SCAN": {"vacuum_step_hafnia_less_silica_eV": -1.403, "slab_gap_eV": 2.339, "highest_filled_state_shares": {"Si": 0.0, "O": 0.94, "Hf": 0.06, "Lu": 0.0, "V": 0.0}, "lowest_empty_state_shares": {"Si": 0.0, "O": 0.23, "Hf": 0.01, "Lu": 0.01, "V": 0.75}, "threshold_shift_V": 0.242, "largest_force_left_eV_per_angstrom": 0.105, "dopants": {"Lu": {"effective_coordination_number": 5.4, "oxygen_bond_angstrom": 2.207, "share_of_its_oxygens_on_Si": 0.43, "share_of_its_oxygens_on_Hf": 0.33}, "V": {"effective_coordination_number": 4.04, "oxygen_bond_angstrom": 1.732, "share_of_its_oxygens_on_Si": 0.2, "share_of_its_oxygens_on_Hf": 0.27}}, "Si_O_Si_bridges": 42, "oxygens_on_one_Si": 12, "O_O_bonds": 0}, "structure_from_the_learned_potentials": {"cell_angstrom": [10.5, 10.5, 30.0], "elements": "Si Si O O Si O Si O Si Si O O O O O O Si O O Si O O Si O O O O O Si O O O O Si O O Si Si O O Si O Si Si O O Si Si O O O O O O Si O O O O O O O Si O O Si O Si Si O O Si O O O O O O Hf O Hf O O O Hf O O O O O O O Hf O O Hf O O O Hf O Hf Hf Hf Hf O Hf O Hf Hf O Hf O O O O O Hf O O Hf Hf O O Hf Hf O O O O O O O O O Hf Hf O O O Hf O Hf Hf Lu Lu O O O O O O V O O O O O O Lu O V O V O O V Lu", "tags": "010100001110000111011110010011111110011000011100010101100011100111101110222111122111211111221222111121221221211221212112212121111211122211211112111111111111111111111111", "positions_angstrom": [[4.026, 0.804, 6.243], [8.647, 4.159, 10.494], [7.85, 9.579, 5.397], [7.886, 7.301, 9.784], [6.425, 9.243, 6.154], [7.815, 1.216, 8.61], [9.622, 6.257, 6.072], [5.628, 2.714, 8.89], [4.378, 6.645, 11.39], [3.755, 3.587, 11.755], [1.639, 0.26, 12.84], [0.784, 2.546, 5.552], [5.471, 4.987, 5.603], [0.204, 5.222, 5.371], [9.85, 6.064, 7.69], [5.243, 6.49, 9.97], [6.857, 1.961, 9.659], [1.836, 0.245, 10.114], [6.724, 6.075, 7.664], [6.73, 6.256, 9.303], [9.987, 4.411, 9.611], [3.838, 4.05, 10.224], [10.268, 4.831, 13.014], [9.876, 7.841, 5.725], [8.093, 5.905, 5.562], [5.202, 7.623, 12.308], [2.8, 4.302, 5.491], [1.184, 4.244, 7.564], [8.872, 8.205, 10.729], [6.187, 0.893, 10.648], [1.48, 6.097, 9.469], [2.764, 2.238, 8.812], [3.646, 9.902, 19.753], [4.051, 3.242, 8.865], [7.327, 4.914, 9.961], [3.598, 0.368, 7.776], [8.024, 10.09, 8.52], [1.272, 6.776, 10.939], [4.197, 5.147, 12.275], [4.524, 2.376, 6.087], [1.084, 0.961, 5.855], [5.212, 10.276, 5.77], [9.383, 9.387, 5.966], [7.7, 2.31, 15.876], [9.045, 4.461, 12.038], [3.942, 0.371, 11.653], [1.238, 4.073, 5.952], [2.177, 0.593, 8.565], [4.113, 4.438, 7.744], [6.125, 0.272, 13.18], [6.049, 7.687, 5.756], [2.822, 7.197, 11.215], [2.629, 0.649, 5.374], [8.53, 9.641, 10.012], [9.126, 10.332, 15.458], [6.734, 9.429, 7.756], [9.28, 9.691, 7.572], [1.032, 0.646, 7.443], [6.452, 2.836, 15.066], [3.341, 3.649, 14.122], [0.01, 7.816, 10.705], [10.432, 10.447, 5.273], [4.257, 4.004, 6.186], [8.256, 9.138, 14.772], [0.815, 5.766, 12.152], [2.429, 0.881, 11.563], [2.481, 2.526, 11.736], [0.467, 5.274, 8.584], [5.372, 1.033, 12.035], [8.502, 8.162, 12.302], [2.44, 9.989, 16.295], [6.55, 6.152, 6.069], [5.366, 9.874, 23.915], [7.831, 8.455, 22.572], [2.816, 9.998, 24.028], [6.186, 10.279, 20.221], [9.662, 5.642, 14.286], [0.107, 1.35, 22.023], [2.259, 3.027, 18.414], [10.339, 10.025, 24.071], [9.667, 1.451, 23.718], [1.308, 8.357, 18.397], [0.102, 8.314, 22.022], [0.916, 10.093, 20.329], [9.434, 4.788, 23.585], [6.76, 6.104, 14.168], [6.445, 5.07, 18.781], [1.114, 3.146, 20.217], [8.847, 8.554, 18.94], [0.136, 4.804, 21.979], [2.927, 6.655, 23.956], [7.855, 4.603, 22.401], [4.676, 1.334, 20.046], [0.431, 3.114, 23.864], [8.3, 6.48, 24.046], [6.587, 10.059, 22.345], [8.624, 0.492, 19.836], [3.536, 4.544, 18.288], [5.283, 5.007, 21.915], [0.019, 8.193, 19.903], [5.395, 1.399, 22.109], [5.001, 8.36, 19.775], [4.07, 8.337, 23.466], [1.76, 3.11, 22.339], [7.597, 10.154, 18.399], [2.583, 8.364, 22.052], [1.472, 10.061, 22.422], [8.55, 3.6, 16.476], [4.122, 1.151, 23.719], [10.286, 1.424, 19.973], [9.079, 3.15, 19.804], [9.492, 8.13, 23.623], [0.24, 6.54, 23.927], [5.164, 8.55, 21.825], [2.661, 4.902, 22.111], [1.261, 6.478, 20.202], [5.648, 1.841, 24.727], [4.805, 4.646, 19.911], [9.003, 10.229, 17.037], [8.518, 3.06, 24.427], [6.796, 6.429, 22.528], [10.317, 4.89, 19.87], [7.906, 0.97, 22.997], [3.488, 1.448, 18.354], [4.19, 5.038, 23.62], [7.63, 3.469, 18.464], [7.284, 1.692, 17.391], [0.883, 1.271, 18.324], [5.017, 5.495, 15.94], [3.347, 3.115, 23.789], [8.964, 5.214, 18.311], [6.59, 6.994, 20.56], [6.041, 2.731, 19.576], [5.419, 6.867, 23.902], [2.6, 1.246, 22.197], [1.554, 6.565, 22.358], [9.973, 5.347, 16.431], [9.226, 6.55, 20.37], [5.879, 4.394, 24.406], [3.628, 3.028, 20.446], [2.19, 10.194, 18.313], [4.019, 6.599, 19.762], [7.711, 6.816, 18.89], [6.708, 2.908, 23.487], [6.59, 8.766, 13.335], [5.417, 4.304, 14.141], [0.132, 9.989, 14.945], [3.631, 9.621, 14.348], [5.061, 2.692, 12.293], [3.843, 8.2, 17.518], [5.179, 10.39, 16.818], [1.522, 5.25, 15.591], [6.222, 6.626, 15.667], [1.515, 8.203, 13.841], [8.004, 2.689, 10.545], [1.872, 2.774, 16.323], [10.167, 7.201, 16.317], [6.424, 8.419, 18.356], [5.558, 8.242, 15.315], [9.89, 7.826, 14.282], [8.631, 1.311, 15.019], [1.862, 3.738, 14.934], [0.889, 4.815, 18.07], [4.236, 9.269, 16.166], [7.539, 6.545, 16.741], [0.544, 3.562, 13.717], [1.919, 9.738, 14.306], [2.508, 6.489, 18.23]]}, "structure_after_r2SCAN": {"cell_angstrom": [10.5, 10.5, 30.0], "elements": "Si Si O O Si O Si O Si Si O O O O O O Si O O Si O O Si O O O O O Si O O O O Si O O Si Si O O Si O Si Si O O Si Si O O O O O O Si O O O O O O O Si O O Si O Si Si O O Si O O O O O O Hf O Hf O O O Hf O O O O O O O Hf O O Hf O O O Hf O Hf Hf Hf Hf O Hf O Hf Hf O Hf O O O O O Hf O O Hf Hf O O Hf Hf O O O O O O O O O Hf Hf O O O Hf O Hf Hf Lu Lu O O O O O O V O O O O O O Lu O V O V O O V Lu", "tags": "010100001110000111011110010011111110011000011100010101100011100111101110222111122111211111221222111121221221211221212112212121111211122211211112111111111111111111111111", "positions_angstrom": [[4.026, 0.804, 6.243], [8.625, 4.22, 10.48], [7.85, 9.579, 5.397], [7.87, 7.336, 9.775], [6.425, 9.243, 6.154], [7.815, 1.216, 8.61], [9.622, 6.257, 6.072], [5.628, 2.714, 8.89], [4.323, 6.816, 11.288], [3.694, 3.743, 11.707], [1.509, 0.476, 12.76], [0.784, 2.546, 5.552], [5.471, 4.987, 5.603], [0.204, 5.222, 5.371], [9.85, 6.064, 7.69], [5.218, 6.587, 9.905], [6.873, 1.986, 9.663], [1.789, 0.31, 10.11], [6.724, 6.075, 7.664], [6.71, 6.297, 9.286], [9.984, 4.443, 9.622], [3.839, 4.12, 10.171], [10.187, 5.057, 12.979], [9.876, 7.841, 5.725], [8.093, 5.905, 5.562], [5.126, 7.832, 12.18], [2.8, 4.302, 5.491], [1.184, 4.244, 7.564], [8.848, 8.255, 10.701], [6.191, 0.991, 10.719], [1.467, 6.134, 9.451], [2.776, 2.243, 8.814], [3.357, 10.323, 19.613], [4.059, 3.247, 8.858], [7.286, 4.955, 9.961], [3.598, 0.368, 7.776], [8.024, 10.09, 8.52], [1.242, 6.896, 10.873], [4.115, 5.337, 12.172], [4.524, 2.376, 6.087], [1.084, 0.961, 5.855], [5.212, 10.276, 5.77], [9.383, 9.387, 5.966], [7.602, 2.655, 15.73], [8.986, 4.608, 12.015], [3.879, 0.583, 11.62], [1.238, 4.073, 5.952], [2.177, 0.593, 8.565], [4.113, 4.438, 7.744], [6.006, 0.461, 13.236], [6.049, 7.687, 5.756], [2.774, 7.374, 11.111], [2.629, 0.649, 5.374], [8.496, 9.692, 10.02], [8.995, 10.654, 15.343], [6.734, 9.429, 7.756], [9.28, 9.691, 7.572], [1.032, 0.646, 7.443], [6.395, 3.171, 14.864], [3.277, 3.938, 14.106], [-0.022, 7.914, 10.62], [10.432, 10.447, 5.273], [4.257, 4.004, 6.186], [8.166, 9.444, 14.644], [0.774, 5.94, 12.118], [2.36, 1.062, 11.508], [2.401, 2.708, 11.706], [0.467, 5.274, 8.584], [5.307, 1.219, 12.056], [8.487, 8.254, 12.273], [2.275, 10.379, 16.201], [6.55, 6.152, 6.069], [4.99, 10.325, 23.783], [7.455, 8.906, 22.44], [2.44, 10.449, 23.896], [5.889, 10.702, 20.091], [9.56, 5.922, 14.201], [-0.278, 1.794, 21.892], [2.026, 3.466, 18.363], [9.963, 10.477, 23.939], [9.291, 1.902, 23.586], [1.057, 8.818, 18.28], [-0.274, 8.758, 21.887], [0.592, 10.539, 20.208], [9.058, 5.24, 23.454], [6.64, 6.486, 14.075], [6.195, 5.496, 18.63], [0.803, 3.579, 20.126], [8.568, 8.98, 18.822], [-0.231, 5.253, 21.853], [2.551, 7.106, 23.824], [7.479, 5.054, 22.27], [4.414, 1.765, 19.879], [0.055, 3.565, 23.733], [7.924, 6.932, 23.914], [6.211, 10.51, 22.213], [8.313, 0.946, 19.648], [3.287, 4.99, 18.13], [4.917, 5.439, 21.779], [-0.259, 8.638, 19.76], [5.019, 1.85, 21.978], [4.711, 8.774, 19.632], [3.694, 8.789, 23.335], [1.384, 3.561, 22.207], [7.319, 10.559, 18.221], [2.207, 8.816, 21.92], [1.096, 10.512, 22.29], [8.416, 3.952, 16.359], [3.746, 1.602, 23.587], [9.969, 1.863, 19.836], [8.772, 3.584, 19.673], [9.116, 8.581, 23.491], [-0.136, 6.992, 23.795], [4.806, 8.98, 21.696], [2.285, 5.354, 21.98], [0.947, 6.911, 20.054], [5.272, 2.293, 24.595], [4.54, 5.103, 19.736], [8.781, 10.572, 16.914], [8.142, 3.512, 24.295], [6.42, 6.881, 22.397], [10.017, 5.315, 19.747], [7.53, 1.422, 22.865], [3.235, 1.866, 18.216], [3.814, 5.49, 23.489], [7.368, 3.882, 18.294], [7.096, 2.075, 17.224], [0.616, 1.731, 18.217], [4.927, 5.793, 15.854], [2.971, 3.566, 23.658], [8.707, 5.622, 18.171], [6.262, 7.409, 20.424], [5.758, 3.15, 19.372], [5.043, 7.318, 23.771], [2.224, 1.698, 22.066], [1.178, 7.016, 22.226], [9.832, 5.655, 16.336], [8.926, 6.975, 20.249], [5.503, 4.845, 24.275], [3.336, 3.476, 20.249], [1.92, 10.662, 18.181], [3.709, 7.03, 19.61], [7.448, 7.234, 18.78], [6.332, 3.359, 23.356], [6.526, 8.95, 13.237], [5.313, 4.648, 14.037], [0.012, 10.306, 14.867], [3.514, 10.03, 14.295], [4.996, 2.875, 12.276], [3.632, 8.566, 17.368], [5.038, 10.77, 16.762], [1.43, 5.599, 15.526], [6.064, 6.993, 15.574], [1.456, 8.465, 13.868], [8.036, 2.734, 10.515], [1.72, 3.123, 16.274], [10.054, 7.506, 16.254], [6.158, 8.811, 18.232], [5.378, 8.591, 15.209], [9.817, 8.119, 14.201], [8.556, 1.651, 14.903], [1.786, 4.075, 14.898], [0.647, 5.176, 17.978], [4.087, 9.668, 16.073], [7.377, 7.0, 16.634], [0.468, 3.82, 13.714], [1.786, 10.042, 14.262], [2.206, 6.925, 18.053]]}, "run_times": ["melt and quench of 2 cells with the learned potential PET-MAD, 64 runs (168 atoms): 2,407 to 5,410 s each on 4 vCPUs (AMD EPYC, Intel Xeon).", "r²SCAN relaxation, 128 runs (168 atoms): 108 to 1,601 s each on 16 vCPUs (AMD EPYC, Intel Xeon).", "HSE06 single point, 4 runs (168 atoms): 664 to 1,218 s each on 16 vCPUs (AMD EPYC, Intel Xeon)."]}